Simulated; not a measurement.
{"material": "amorphous Al₆₉Hf₃₁ oxide", "family": "amorphous high-κ oxides", "design": {"base": "Al", "second": "Hf", "second_percent": 31, "third": null, "third_percent": 0, "fourth": null, "fourth_percent": 0, "nitrogen": 0}, "nominal_atomic_percent": {"Al": 25.99, "Hf": 11.68, "O": 62.34}, "method": "One cell of this glass, which learned potentials quenched from the melt and DFT then relaxed. One cell's values scatter about the glass's. Springs kept the hot anions from pairing. So fast a quench leaves more disorder than a real glass has, and the composition may really crystallise or unmix. VASP then calculated the cells in r²SCAN+rVV10 at one k-point, without spin. A cell counts as relaxed if no force is over 0.15 eV/Å. A learned potential proposes how the ions follow a strain or a field, and directions in which it slides are pinned. That can leave one cell's modulus a fifth too high. The moduli are Voigt's averages, an upper bound. Neighbours are counted within 1.32 times the cation's usual distance to its three nearest anions, and their means are over the cations. The mean bond length averages each kind of bond's median. The formation energy is from the elements' crystals and molecules, whose runs had their own cutoff and k-meshes, with no correction. The electrons' responses are plain r²SCAN's. The spectrum is of independent electrons on a finer mesh, with the empty bands raised by HSE06's shift. Tauc's line is fitted where α is 30,000 to 200,000 per cm, and no gap is given where it ends well below the cells' lowest transitions. The index is at 633 nm, from ε∞ in a finite field, with that spectrum's dispersion.", "check_against_measurements": {"summary": "Against measurements on dense films and bulk glasses of oxides and oxynitrides, this method's mean error, and its root-mean-square error in a change, were: density 1% low and 5% (45 cases); Young's modulus 18% low and 21% (29 cases); index 1% high and 3% (34 cases); dielectric constant κ 3% low and 37% (76 cases); Tauc gap 13% low and 23% (31 cases, and 1 with no value). Over amorphous materials of all sorts, they were 1% high and 2% for 50 bond lengths, and 1% high and 13% for 53 coordination numbers. No formation energy or thermal conductivity was compared.", "properties": {"density": {"bar": "met", "least_change_taken_as_resolved": "12%"}, "Young's modulus": {"bar": "missed, with an error in a change of 21% (23% among films), against a bar of 11% and 64% for predicting no change", "least_change_taken_as_resolved": "26%"}, "refractive index": {"bar": "missed, with an error in a change of 4.1% among films, against a bar of 3.5% and 19% for predicting no change", "least_change_taken_as_resolved": "7%"}, "dielectric constant κ": {"bar": "missed, with an error in a change of 37% (45% among films), against a bar of 15% and 90% for predicting no change", "least_change_taken_as_resolved": "57%"}, "Tauc gap": {"bar": "missed, with an error in a change of 23%, against a bar of 9% and 39% for predicting no change", "least_change_taken_as_resolved": "26%"}, "mean bond length": {"bar": "missed, with an error in a change of 2.7% among films, against a bar of 2% and 22% for predicting no change", "least_change_taken_as_resolved": "4%"}, "mean coordination number": {"bar": "missed, with an error in a change of 13% (15% among films), against a bar of 10% and 69% for predicting no change", "least_change_taken_as_resolved": "17%"}}}, "atoms_in_the_cell": {"Al": 26, "Hf": 11, "O": 61}, "density_g_per_cm3": 5.359, "youngs_modulus_gpa": 150.321, "mean_coordination": 5.108, "mean_bond_length_angstrom": 1.919, "formation_energy_ev_per_atom": -3.376, "bulk_modulus_gpa": 124.458, "shear_modulus_gpa": 57.874, "failures": [], "structure_from_the_learned_potential": {"cubic_cell_side_angstrom": 10.422, "positions_angstrom": {"Al": [[1.67, 8.352, 7.119], [3.203, 6.078, 1.862], [8.731, 2.236, 0.976], [4.132, 1.899, 7.762], [8.998, 5.723, 8.584], [3.568, 3.625, 5.742], [9.369, 1.028, 5.816], [4.287, 3.299, 10.047], [1.927, 3.217, 8.953], [8.893, 4.785, 3.035], [3.197, 9.994, 1.841], [9.045, 2.919, 8.402], [2.622, 0.089, 9.295], [4.72, 9.102, 7.249], [7.995, 3.312, 5.167], [10.151, 6.49, 5.841], [1.685, 7.886, 10.119], [0.439, 8.717, 3.571], [1.534, 5.566, 4.115], [1.016, 1.603, 1.072], [1.484, 0.408, 4.933], [5.88, 4.967, 4.745], [4.596, 0.897, 4.878], [6.48, 7.428, 8.683], [6.386, 4.258, 7.874], [5.668, 1.359, 1.654]], "Hf": [[9.886, 10.208, 9.164], [7.307, 7.533, 3.707], [5.367, 8.423, 0.81], [8.327, 8.546, 6.566], [0.519, 3.687, 6.194], [3.786, 6.193, 8.091], [8.759, 7.901, 0.728], [8.455, 0.081, 3.04], [0.534, 4.938, 0.937], [3.541, 8.276, 4.441], [3.441, 2.859, 2.95]], "O": [[2.006, 7.145, 8.551], [9.604, 8.899, 2.36], [9.698, 5.247, 7.074], [4.863, 2.882, 1.195], [4.605, 6.659, 1.121], [0.061, 8.492, 10.142], [2.003, 9.242, 5.537], [7.95, 4.246, 8.765], [8.231, 1.571, 4.516], [1.46, 9.735, 8.18], [9.565, 4.082, 4.699], [1.099, 3.17, 0.231], [2.121, 3.763, 4.538], [4.843, 0.055, 0.842], [8.807, 2.557, 6.705], [5.353, 2.999, 8.633], [4.577, 3.931, 4.21], [1.78, 6.62, 0.914], [2.8, 9.214, 0.209], [2.527, 1.274, 1.862], [2.911, 1.27, 4.435], [0.332, 3.324, 8.256], [4.179, 5.075, 6.515], [7.4, 1.354, 1.708], [3.172, 1.946, 9.428], [3.16, 4.55, 9.376], [2.019, 9.297, 3.07], [7.075, 8.881, 2.118], [4.02, 0.128, 8.034], [9.09, 10.345, 7.204], [9.677, 6.013, 10.194], [7.754, 9.319, 4.662], [8.443, 6.926, 5.302], [9.935, 1.293, 1.919], [4.768, 8.051, 9.001], [6.728, 4.186, 6.159], [10.355, 7.966, 6.81], [8.174, 7.191, 8.158], [10.227, 10.227, 4.423], [0.331, 5.12, 2.842], [1.33, 5.582, 5.896], [2.617, 2.994, 7.202], [0.614, 1.63, 5.858], [5.781, 5.802, 8.427], [9.067, 3.873, 1.467], [4.764, 9.685, 5.45], [6.92, 7.427, 10.4], [4.373, 8.86, 2.696], [3.561, 7.779, 6.668], [7.29, 4.339, 3.775], [2.954, 6.494, 3.573], [5.123, 1.404, 3.303], [1.038, 0.672, 10.06], [6.445, 8.687, 7.309], [8.324, 9.613, 10.162], [8.956, 1.766, 9.692], [2.724, 4.387, 1.865], [0.464, 7.15, 4.282], [5.651, 6.714, 4.408], [8.382, 6.447, 2.412], [4.745, 2.121, 6.127]]}}, "structure_relaxed_by_dft": {"cubic_cell_side_angstrom": 10.41, "positions_angstrom": {"Al": [[1.666, 8.344, 7.106], [3.204, 6.06, 1.849], [8.717, 2.234, 0.973], [4.131, 1.9, 7.758], [9.001, 5.716, 8.578], [3.567, 3.616, 5.729], [9.345, 1.029, 5.807], [4.273, 3.313, 10.043], [1.919, 3.214, 8.943], [8.88, 4.788, 3.037], [3.198, 9.976, 1.833], [9.037, 2.914, 8.393], [2.624, 0.09, 9.286], [4.709, 9.088, 7.234], [7.969, 3.315, 5.161], [10.145, 6.49, 5.839], [1.681, 7.868, 10.105], [0.447, 8.717, 3.575], [1.537, 5.569, 4.114], [1.011, 1.592, 1.073], [1.48, 0.42, 4.964], [5.832, 4.984, 4.795], [4.594, 0.893, 4.873], [6.474, 7.418, 8.669], [6.387, 4.25, 7.885], [5.657, 1.365, 1.643]], "Hf": [[9.878, 10.195, 9.149], [7.297, 7.511, 3.701], [5.359, 8.422, 0.799], [8.312, 8.533, 6.552], [0.517, 3.688, 6.18], [3.784, 6.188, 8.058], [8.76, 7.884, 0.722], [8.44, 0.076, 3.025], [0.545, 4.919, 0.95], [3.542, 8.261, 4.415], [3.429, 2.846, 2.951]], "O": [[2.003, 7.135, 8.535], [9.602, 8.884, 2.36], [9.688, 5.242, 7.06], [4.855, 2.888, 1.198], [4.612, 6.653, 1.122], [0.063, 8.478, 10.124], [1.987, 9.228, 5.522], [7.949, 4.242, 8.767], [8.203, 1.571, 4.509], [1.466, 9.729, 8.165], [9.551, 4.057, 4.686], [1.092, 3.153, 0.227], [2.11, 3.759, 4.533], [4.836, 0.061, 0.83], [8.782, 2.553, 6.7], [5.345, 3.003, 8.634], [4.581, 3.908, 4.195], [1.782, 6.612, 0.916], [2.802, 9.193, 0.204], [2.521, 1.262, 1.864], [2.904, 1.273, 4.444], [0.331, 3.326, 8.246], [4.213, 5.078, 6.463], [7.387, 1.354, 1.701], [3.167, 1.949, 9.417], [3.146, 4.557, 9.356], [2.036, 9.254, 3.051], [7.071, 8.867, 2.125], [4.02, 0.128, 8.028], [9.067, 10.33, 7.189], [9.689, 6.0, 10.179], [7.758, 9.296, 4.655], [8.433, 6.903, 5.293], [9.917, 1.286, 1.913], [4.748, 8.03, 8.969], [6.718, 4.174, 6.172], [10.337, 7.966, 6.806], [8.174, 7.185, 8.159], [10.223, 10.24, 4.407], [0.332, 5.126, 2.851], [1.343, 5.582, 5.9], [2.624, 3.002, 7.194], [0.607, 1.631, 5.885], [5.772, 5.795, 8.414], [9.064, 3.866, 1.477], [4.752, 9.671, 5.444], [6.916, 7.431, 10.383], [4.39, 8.855, 2.686], [3.546, 7.766, 6.644], [7.268, 4.389, 3.799], [2.962, 6.472, 3.56], [5.099, 1.383, 3.286], [1.042, 0.661, 10.054], [6.431, 8.659, 7.291], [8.319, 9.613, 10.169], [8.96, 1.759, 9.68], [2.703, 4.374, 1.849], [0.474, 7.15, 4.291], [5.619, 6.735, 4.425], [8.386, 6.445, 2.399], [4.737, 2.117, 6.121]]}}, "run_times": ["melt and quench on the learned potential PET-MAD-S 1.6 (with VASP's single points, to correct its pressure), 6 runs (98 to 101 atoms): 2,748 to 7,557 s each on 4 vCPUs (AMD EPYC, Intel Xeon).", "r²SCAN+rVV10 relaxation in VASP, 6 runs (98 to 101 atoms): 226 to 454 s each on 16 vCPUs (AMD EPYC, Intel Xeon).", "r²SCAN response to a field in VASP, 4 runs (98 to 101 atoms): 1,111 to 1,582 s each on 16 vCPUs (AMD EPYC).", "r²SCAN+rVV10 force constants in VASP, 4 runs (98 to 101 atoms): 453 to 739 s each on 16 vCPUs (AMD EPYC, Intel Xeon).", "r²SCAN+rVV10 elastic constants in VASP, 6 runs (98 to 101 atoms): 633 to 1,198 s each on 16 vCPUs (AMD EPYC, Intel Xeon).", "HSE06 levels in VASP, 4 runs (98 to 101 atoms): 102 to 175 s each on 16 vCPUs (AMD EPYC, Intel Xeon).", "r²SCAN optical spectrum in VASP, 4 runs (98 to 101 atoms): 347 to 877 s each on 16 vCPUs (AMD EPYC)."]}